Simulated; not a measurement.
{"formula": "NaCl", "space_group": "Fm-3m", "property": "relaxed structure and ground state", "method": {"name": "BLYP", "program": "dft", "in_general": "The crystal is relaxed with density functional theory in a plane-wave PAW code, using BLYP, a GGA functional, with spin. DFT starts from a learned potential's guess (PET-MAD or PET-OMat) where that lies near the starting structure, and from the starting structure too where the guess goes far. A few collinear magnetic orders are tried wherever a moment survives, and the relaxation keeps the starting symmetry unless such an order lowers it. All this is at 0 K, for perfectly ordered crystals, without zero-point energy, spin–orbit coupling, a Hubbard U or long-range dispersion forces."}, "values": {"volume_Å3_per_atom": 23.9, "density_g_per_cm3": 2.03, "formation_energy_eV_per_atom": -1.929, "band_gap_eV": 4.89, "least_direct_gap_eV": 4.89, "magnetic_order": "none"}, "structure": {"cell": {"a": 5.761}, "sites": [["Na", "4a", 0, 0, 0], ["Cl", "4b", 0.5, 0.5, 0.5]], "relaxed_in": "BLYP", "starting_structure": "a measured one from the Crystallography Open Database", "before_relaxation": {"space_group": "Fm-3m", "cell": {"a": 5.639}, "sites": [["Na", "4a", 0, 0, 0], ["Cl", "4b", 0.5, 0.5, 0.5]]}}, "measured": ["Measured at 295 K: a = 5.639 Å (Jürgens et al., Inorganic Chemistry, 2000; COD 4300180). The relaxed volume is 6.6% larger."], "notes_on_the_results": {"notes": ["Relaxed NaCl: space group Fm-3m, 2 atoms in the primitive cell, 23.90 Å³ per atom, 2.03 g/cm³", "Neighbours: Na has 6 Cl at 2.88 Å [NaCl₆ octahedron]. Cl has 6 Na at 2.88 Å.", "Formation energy: −1.929 eV per atom, from bcc Na (space group Im-3m) and Cl₂ molecules.", "Magnetism: no moments survive from a start with parallel spins.", "Band gap (BLYP): 4.89 eV, direct, at Γ."]}, "run_times": {"this_calculation": ["BLYP single point, 2 runs (2 atoms): 1 s (6×6×6 k-mesh, spin-polarised) and 1 s (9×9×9 k-mesh) on 4 vCPUs (Intel Xeon).", "BLYP relaxation (2 atoms, 6×6×6 k-mesh, 5 steps): 4 s on 4 vCPUs (Intel Xeon).", "BLYP single point with band energies, 2 runs (2 atoms, 6×6×6 k-mesh): 1 s (bands at 51 k-points) and 1 s (bands at 2 k-points) on 4 vCPUs (Intel Xeon).", "Together these used 32 vCPU-seconds."]}}